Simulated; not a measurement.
{"formula": "TaBSe", "space_group": "R-3m", "property": "relaxed structure and formation energy", "method": {"name": "r²SCAN+rVV10", "program": "dft", "known_error": "On layered crystals in our tests, it missed measured formation enthalpies by 0.08 eV per atom and volumes by 1.9% on average. Its competing phases and elements may have used one too. Put on one zero, their energies agreed within 0.13 meV per atom in nine of ten, but about one magnetic run in fifty ended in another state."}, "notes": ["The values with spin–orbit coupling rest on a further run, with no atom moved. All the others leave it out.", "The hull is built from a list of measured and predicted phases of these elements, in the same method. Most of those were relaxed by a learned potential and then loosely by DFT, which in a few left the potential's cell as it was.", "In our tests the cohesive energies of 22 transition metals missed by 0.4 eV per atom on average, and a compound carries its elements' errors in proportion.", "The states at the Fermi level are averaged over about 0.1 eV.", "The formation energy is relative to bcc Ta, α-rhombohedral B and trigonal Se.", "Our list of phases has no other structure of this formula, so none was compared."], "structure": {"cell": {"a": 3.246, "c": 29.65}, "sites": [["Ta", "6c", 0, 0, 0.0521], ["B", "6c", 0, 0, 0.3338], ["Se", "6c", 0, 0, 0.2215]], "relaxed_in": "r²SCAN+rVV10", "before_relaxation": {"source": "a calculated one from the Alexandria database", "space_group": "R-3m", "cell": {"a": 3.256, "c": 32.396}, "sites": [["Ta", "6c", 0, 0, 0.0481], ["B", "6c", 0, 0, 0.3337], ["Se", "6c", 0, 0, 0.2296]]}}, "values": {"formation_energy_eV_per_atom": -0.883, "energy_above_hull_meV_per_atom": 0, "cohesive_energy_eV_per_atom": 6.66, "band_gap_eV": 0.0, "states_at_fermi_level_per_eV_per_atom": 0.16, "unenhanced_sommerfeld_coefficient_mJ_per_K2_per_mol_of_atoms": 0.38, "density_g_per_cm3": 9.97, "volume_Å3_per_atom": 15.03, "magnetic_order": "none", "formation_energy_with_spin_orbit_eV_per_atom": -0.878, "band_gap_with_spin_orbit_eV": 0.0, "states_at_fermi_level_with_spin_orbit_per_eV_per_atom": 0.17, "dimensions_of_bonding": 2, "is_polar": false, "nearest_neighbours_Å": {"B–B": 1.87, "Ta–B": 2.42, "Ta–Se": 2.58}, "neighbours": {"Ta": "6 B (3 at 2.42 and 3 at 2.44 Å), 3 Se at 2.58 Å and 7 Ta (1 at 3.09 and 6 at 3.25 Å)", "B": "3 B at 1.87 Å and 6 Ta (3 at 2.42 and 3 at 2.44 Å)", "Se": "3 Ta at 2.58 Å"}, "lowest_mixture_of_other_formulas": [{"formula": "TaSe2", "space_group": "P6_3/mmc", "share_of_atoms": 0.5, "formation_energy_eV_per_atom": -0.938, "structure_is_from": "the Materials Project"}, {"formula": "Ta5B12", "space_group": "R-3m", "share_of_atoms": 0.354, "formation_energy_eV_per_atom": -0.72, "structure_is_from": "our own calculations"}, {"formula": "Ta3B4", "space_group": "Immm", "share_of_atoms": 0.146, "formation_energy_eV_per_atom": -0.844, "structure_is_from": "the Materials Project"}], "energy_above_that_mixture_meV_per_atom": -36}, "notes_on_the_results": {"notes": ["DFT reaches this structure both by itself and after a learned potential has taken the relaxation's first steps. No distortion of lower symmetry was looked for, except any that an order of spins or orbitals brings, so the crystal may be unstable against one.", "Through its 3 Se, Ta shares corners with 6 Ta (Ta–Se–Ta 78°). That count leaves out B.", "The strongest bonds, judged by their lengths, form layers, and the shortest contact between those is Se–Se at 3.75 Å.", "The relaxed crystal is itself among the listed phases, one from Alexandria.", "No lower state came from starting with parallel spins.", "Its electrons could fill whole bands, but these overlap the next by at least 1.05 eV."]}, "run_times": {"relaxation_and_ground_state": ["The learned potential PET-MAD, first guess at the structure, which DFT may not use (6 atoms): 17 s on 4 vCPUs (AMD EPYC).", "r²SCAN+rVV10 single point, 5 runs (6 atoms): from 3 s (432 k-points, light settings) to 6 s (432 k-points, spin-polarised, light settings) on 4 vCPUs, summing to 23 s.", "r²SCAN+rVV10 relaxation, 4 runs (6 atoms): from 4 s (128 k-points, 7 steps) to 9 s (169 k-points, 3 steps) on 4 vCPUs, summing to 29 s.", "r²SCAN+rVV10 relaxation (6 atoms, 1,024 k-points, 6 steps): 6 s on 16 vCPUs (Intel Xeon).", "r²SCAN+rVV10 single point with band energies (6 atoms, 675 k-points, bands at 276 k-points): 8 s on 16 vCPUs (AMD EPYC).", "r²SCAN+rVV10 single point with density of states (6 atoms, 196 k-points, 1,568-point k-mesh for the density of states): 8 s on 4 vCPUs (Intel Xeon 6975P-C).", "r²SCAN+rVV10+SOC single point with density of states (6 atoms, 196 k-points, 1,568-point k-mesh for the density of states): 13 s on 16 vCPUs (AMD EPYC).", "Together these used 12 vCPU-minutes."]}}